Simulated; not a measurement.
{"formula": "C7H6MnN4O2", "space_group": "P2_1/c", "property": "Bader charges", "method": {"name": "r²SCAN+rVV10, with Bader's analysis of the density", "program": "our DFT code", "known_error": "In our tests on over 100 crystals, our DFT code's and VASP's mean charges of an element differed by 0.01 e in the median, and by about 0.3 e at most, in perchlorates, where our DFT code's match a calculation with all the electrons."}, "notes": ["Sites are numbered by element in the order of the structure's list, and are given only where an element's atoms differ by 0.05 e or more.", "A Bader charge is not an oxidation state: in a salt it's usually smaller, and in an alloy it also counts how the atoms share the space.", "Our own script averages the atoms' charges, and gives any maximum of the density on a bond between two like atoms of a non-metal or metalloid to those atoms.", "The remaining notes are on the crystal's structure and ground state.", "r²SCAN makes azides too stable beside N₂. So an azide can seem stable though the real one would release energy by giving off N₂.", "Without a U, the gap in r²SCAN+rVV10 of a compound with moments on an open d shell can be several times too narrow.", "r²SCAN+rVV10 can choose the wrong magnetic order, or give one to a crystal that really has none."], "caution": "The crystal's structure or ground state is in some doubt; see the notes after the results.", "structure": {"cell": {"a": 9.204, "b": 10.963, "c": 7.8, "beta": 105.05}, "sites": [["Mn", "4e", 0.0175, 0.1276, 0.3774], ["C", "4e", 0.2261, 0.1999, 0.1414], ["C", "4e", 0.3265, 0.5935, 0.3536], ["C", "4e", 0.3805, 0.1623, 0.1416], ["C", "4e", 0.3868, 0.7011, 0.4388], ["C", "4e", 0.4121, 0.5215, 0.2689], ["C", "4e", 0.442, 0.0543, 0.2257], ["C", "4e", 0.4686, 0.2354, 0.0619], ["O", "4e", 0.1437, 0.124, 0.1945], ["O", "4e", 0.1831, 0.193, 0.5892], ["N", "4e", 0.0832, 0.6901, 0.6731], ["N", "4e", 0.0939, 0.6302, 0.7996], ["N", "4e", 0.1035, 0.5691, 0.927], ["N", "4e", 0.1779, 0.5573, 0.3488], ["H", "4e", 0.1459, 0.5862, 0.458], ["H", "4e", 0.1688, 0.0352, 0.8412], ["H", "4e", 0.3226, 0.7563, 0.5087], ["H", "4e", 0.3742, -0.003, 0.2881], ["H", "4e", 0.3631, 0.0613, 0.7027], ["H", "4e", 0.4215, 0.181, 0.4972]], "relaxed_in": "r²SCAN+rVV10", "starting_structure": "a measured one from the Crystallography Open Database"}, "values": {"mean_charges_e": {"Mn": 1.57, "C": 0.27, "O": -1.3, "N": -0.51, "H": 0.2}, "charges_of_unlike_sites_e": {"C1": 1.66, "C2": 0.35, "C3": -0.03, "C4": -0.01, "C5": -0.01, "C6": -0.04, "C7": -0.03, "N1": -0.26, "N2": -0.2, "N3": -0.37, "N4": -1.22, "H1": 0.45, "H2": 0.42, "H3": 0.07, "H4": 0.07, "H5": 0.1, "H6": 0.07}, "mean_basin_volumes_Å3": {"Mn": 9.9, "C": 9.5, "O": 15.1, "N": 13.0, "H": 5.2}}, "ground_state": {"method": "r²SCAN+rVV10", "program": "our DFT code", "energy_above_hull_meV_per_atom": 226, "magnetic_order": "antiferromagnetic"}, "notes_on_the_results": {"notes": ["The remaining notes are on the crystal's structure and ground state.", "Its volume ends 6% smaller than in the measured structure from which it began."]}, "run_times": {"this_property": ["Our DFT code, r²SCAN+rVV10 single point with Bader charges (80 atoms, 60 k-points, spin-polarised): 3.5 min on 16 vCPUs (AMD EPYC)."]}}